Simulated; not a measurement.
{"material": "amorphous Ti₀.₆Ca₀.₄O₁.₆ on 4H-SiC", "family": "amorphous insulators on GaN and silicon carbide", "design": {"channel": "4H-SiC", "host": "Ti", "guest": "Ca", "share": 0.4, "nitrogen": 0}, "what": "one periodic stack of amorphous Ti₀.₆Ca₀.₄O₁.₆ and 4H-SiC(0001), with two interfaces", "formula": "Ca15Ti23C120H24O73Si120", "method": "Quenched from the melt with the learned potential PET-MAD, and partly relaxed in r²SCAN with the channel's inner planes held. The barriers use this stack's line-up, HSE06 edges for the channel, and dielectric-dependent PBE0 edges for the vibrating glass. The channel is two mirrored halves, whose backs are capped with hydrogen and face each other across a gap.", "check_against_measurements": {"summary": "Barriers for holes were compared with 18 photoemission values from three groups, mostly of simple oxides on GaN. A change of insulator within one group's values was 0.63 eV off, against 1.03 eV for predicting no change, but among the metal oxides alone it was hardly better than predicting no change. Barriers for electrons failed the same check (1.6 eV off, no better than no change), and oxynitrides, the interface's own dipole and the other properties are unchecked.", "properties": {"barrier for holes": {"bar": "missed, with an error in a change of 0.63 eV, where 0.5 was allowed and predicting no change gives 1.03", "least_change_taken_as_resolved": "0.65 eV"}}, "failed": {"barrier for electrons": "an error in a change of 1.63 eV, against a bar of 0.50 and 1.60 for predicting no change"}}, "known_limit": "Against 12 measured cases on GaN and SiC, ten of this method's conduction edges were within about 0.8 eV, as often high as low. MgO's was about 3 eV too low, and that of an oxide of Al and Ti 1.5 eV too high. So a change in the barrier for electrons between insulators was no better than predicting none.", "caveats": ["By our own rule, a cell is partly crystallised if its cations' strongest Bragg peak is over half a perfect crystal's. Glassy ones have 0.15 to 0.4 of it, and some lie between.", "The hybrid's gaps of these glasses can miss those of real films by about 2 eV either way. Silica's is 9.9 eV against a measured 8.9 (Afanas'ev and Stesmans, 2000), and MgO's barriers on GaN are 2.3 eV for holes and 0.1 for electrons, against a measured 1.2 and 2.8 (Supardan and colleagues, 2019)."], "quench_ps": 13.8, "partly_crystallised": false, "strongest_bragg_peak_of_the_cations": 0.23, "barriers_ev": {"electrons": -0.07, "holes": 2.421}, "r2scan_gap_at_one_k_point_ev": 1.471, "largest_force_left_ev_angstrom": 0.209, "structure_from_learned_potential": {"lattice_angstrom": [[9.228, 5.328, 0.0], [-9.228, 5.328, 0.0], [0.0, 0.0, 44.652]], "sites_fractional": [["Si", 0.0082, 0.5056, 0.615], ["Si", 0.1691, 0.8416, 0.6159], ["Si", 0.0004, 0.0081, 0.6136], ["Si", 0.1684, 0.3379, 0.6143], ["Si", 0.3359, 0.6711, 0.6142], ["Si", 0.3381, 0.1735, 0.6143], ["Si", 0.4994, 0.5025, 0.6112], ["Si", 0.6642, 0.8291, 0.6142], ["Si", 0.501, 0.0032, 0.6145], ["Si", 0.6692, 0.3388, 0.6141], ["Si", 0.837, 0.6704, 0.6152], ["Si", 0.8377, 0.1711, 0.6146], ["C", 0.1701, 0.6737, 0.6006], ["C", 0.3354, 0.0053, 0.6002], ["C", 0.1702, 0.1721, 0.6002], ["C", 0.3326, 0.5032, 0.5992], ["C", 0.5014, 0.8359, 0.6], ["C", 0.5031, 0.3367, 0.599], ["C", 0.6692, 0.6673, 0.5993], ["C", 0.8307, 0.0008, 0.6001], ["C", 0.6698, 0.1714, 0.601], ["C", 0.8382, 0.5032, 0.601], ["C", 0.0015, 0.8394, 0.6006], ["C", 0.0025, 0.3369, 0.5999], ["Si", 0.1673, 0.6682, 0.558], ["Si", 0.3332, 0.0006, 0.5579], ["Si", 0.1674, 0.1675, 0.5576], ["Si", 0.3325, 0.5005, 0.5571], ["Si", 0.5, 0.8336, 0.5577], ["Si", 0.5006, 0.3334, 0.557], ["Si", 0.6676, 0.6671, 0.5573], ["Si", 0.8324, 0.9998, 0.5577], ["Si", 0.6674, 0.1676, 0.558], ["Si", 0.8343, 0.5004, 0.558], ["Si", 0.0003, 0.8344, 0.558], ["Si", 0.0003, 0.334, 0.5576], ["C", 0.1667, 0.5, 0.5434], ["C", 0.3333, 0.8333, 0.5434], ["C", 0.1667, 1.0, 0.5434], ["C", 0.3333, 0.3333, 0.5434], ["C", 0.5, 0.6667, 0.5434], ["C", 0.5, 0.1667, 0.5434], ["C", 0.6667, 0.5, 0.5434], ["C", 0.8333, 0.8333, 0.5434], ["C", 0.6667, 1.0, 0.5434], ["C", 0.8333, 0.3333, 0.5434], ["C", 0.0, 0.6667, 0.5434], ["C", 0.0, 0.1667, 0.5434], ["Si", 0.1667, 0.5, 0.5009], ["Si", 0.3333, 0.8333, 0.5009], ["Si", 0.1667, 1.0, 0.5009], ["Si", 0.3333, 0.3333, 0.5009], ["Si", 0.5, 0.6667, 0.5009], ["Si", 0.5, 0.1667, 0.5009], ["Si", 0.6667, 0.5, 0.5009], ["Si", 0.8333, 0.8333, 0.5009], ["Si", 0.6667, 1.0, 0.5009], ["Si", 0.8333, 0.3333, 0.5009], ["Si", 0.0, 0.6667, 0.5009], ["Si", 0.0, 0.1667, 0.5009], ["C", 0.1667, 0.6667, 0.4868], ["C", 0.3333, 0.0, 0.4868], ["C", 0.1667, 0.1667, 0.4868], ["C", 0.3333, 0.5, 0.4868], ["C", 0.5, 0.8333, 0.4868], ["C", 0.5, 0.3333, 0.4868], ["C", 0.6667, 0.6667, 0.4868], ["C", 0.8333, 0.0, 0.4868], ["C", 0.6667, 0.1667, 0.4868], ["C", 0.8333, 0.5, 0.4868], ["C", 0.0, 0.8333, 0.4868], ["C", 0.0, 0.3333, 0.4868], ["Si", 0.1667, 0.6667, 0.4445], ["Si", 0.3333, 0.0, 0.4445], ["Si", 0.1667, 0.1667, 0.4445], ["Si", 0.3333, 0.5, 0.4445], ["Si", 0.5, 0.8333, 0.4445], ["Si", 0.5, 0.3333, 0.4445], ["Si", 0.6667, 0.6667, 0.4445], ["Si", 0.8333, 0.0, 0.4445], ["Si", 0.6667, 0.1667, 0.4445], ["Si", 0.8333, 0.5, 0.4445], ["Si", 0.0, 0.8333, 0.4445], ["Si", 0.0, 0.3333, 0.4445], ["C", 1.0, 0.5, 0.4306], ["C", 0.1667, 0.8333, 0.4306], ["C", 0.0, 0.0, 0.4306], ["C", 0.1667, 0.3333, 0.4306], ["C", 0.3333, 0.6667, 0.4306], ["C", 0.3333, 0.1667, 0.4306], ["C", 0.5, 0.5, 0.4306], ["C", 0.6667, 0.8333, 0.4306], ["C", 0.5, 1.0, 0.4306], ["C", 0.6667, 0.3333, 0.4306], ["C", 0.8333, 0.6667, 0.4306], ["C", 0.8333, 0.1667, 0.4306], ["Si", 1.0, 0.5, 0.3882], ["Si", 0.1667, 0.8333, 0.3882], ["Si", 0.0, 0.0, 0.3882], ["Si", 0.1667, 0.3333, 0.3882], ["Si", 0.3333, 0.6667, 0.3882], ["Si", 0.3333, 0.1667, 0.3882], ["Si", 0.5, 0.5, 0.3882], ["Si", 0.6667, 0.8333, 0.3882], ["Si", 0.5, 1.0, 0.3882], ["Si", 0.6667, 0.3333, 0.3882], ["Si", 0.8333, 0.6667, 0.3882], ["Si", 0.8333, 0.1667, 0.3882], ["C", 0.1667, 0.6667, 0.374], ["C", 0.3333, 0.0, 0.374], ["C", 0.1667, 0.1667, 0.374], ["C", 0.3333, 0.5, 0.374], ["C", 0.5, 0.8333, 0.374], ["C", 0.5, 0.3333, 0.374], ["C", 0.6667, 0.6667, 0.374], ["C", 0.8333, 0.0, 0.374], ["C", 0.6667, 0.1667, 0.374], ["C", 0.8333, 0.5, 0.374], ["C", 0.0, 0.8333, 0.374], ["C", 0.0, 0.3333, 0.374], ["H", 0.1667, 0.6667, 0.3501], ["H", 0.3333, 0.0, 0.3501], ["H", 0.1667, 0.1667, 0.3501], ["H", 0.3333, 0.5, 0.3501], ["H", 0.5, 0.8333, 0.3501], ["H", 0.5, 0.3333, 0.3501], ["H", 0.6667, 0.6667, 0.3501], ["H", 0.8333, 0.0, 0.3501], ["H", 0.6667, 0.1667, 0.3501], ["H", 0.8333, 0.5, 0.3501], ["H", 0.0, 0.8333, 0.3501], ["H", 0.0, 0.3333, 0.3501], ["Si", 0.9968, 0.4972, 0.0013], ["Si", 0.1626, 0.831, 0.9995], ["Si", 0.0002, 0.0019, 0.0002], ["Si", 0.1612, 0.3287, 0.0006], ["Si", 0.3308, 0.6684, 0.0013], ["Si", 0.3307, 0.1677, 0.9997], ["Si", 0.493, 0.4985, 0.9995], ["Si", 0.6655, 0.8317, 0.0005], ["Si", 0.5003, 0.9989, 0.0003], ["Si", 0.6609, 0.3254, 0.9991], ["Si", 0.8283, 0.6634, 1.0], ["Si", 0.8267, 0.1657, 0.9981], ["C", 0.1631, 0.6659, 0.0145], ["C", 0.3312, 0.9987, 0.0126], ["C", 0.1654, 0.1656, 0.0151], ["C", 0.3268, 0.499, 0.0141], ["C", 0.4989, 0.8326, 0.0147], ["C", 0.4981, 0.3319, 0.0136], ["C", 0.6632, 0.665, 0.0144], ["C", 0.8323, 0.0011, 0.013], ["C", 0.6636, 0.1641, 0.0146], ["C", 0.8285, 0.4952, 0.0134], ["C", 0.9976, 0.8328, 0.0136], ["C", 0.9947, 0.3298, 0.0139], ["Si", 0.166, 0.6666, 0.0567], ["Si", 0.333, 1.0, 0.0559], ["Si", 0.1667, 0.1665, 0.0567], ["Si", 0.3322, 0.4998, 0.0563], ["Si", 0.5001, 0.8332, 0.0567], ["Si", 0.4999, 0.3331, 0.056], ["Si", 0.666, 0.6664, 0.0563], ["Si", 0.8333, 0.0005, 0.0559], ["Si", 0.6664, 0.1664, 0.0564], ["Si", 0.832, 0.4987, 0.0561], ["Si", 0.9997, 0.8334, 0.0561], ["Si", 0.9987, 0.3324, 0.0563], ["C", 0.1667, 0.5, 0.0704], ["C", 0.3333, 0.8333, 0.0704], ["C", 0.1667, 1.0, 0.0704], ["C", 0.3333, 0.3333, 0.0704], ["C", 0.5, 0.6667, 0.0704], ["C", 0.5, 0.1667, 0.0704], ["C", 0.6667, 0.5, 0.0704], ["C", 0.8333, 0.8333, 0.0704], ["C", 0.6667, 1.0, 0.0704], ["C", 0.8333, 0.3333, 0.0704], ["C", 0.0, 0.6667, 0.0704], ["C", 0.0, 0.1667, 0.0704], ["Si", 0.1667, 0.5, 0.1128], ["Si", 0.3333, 0.8333, 0.1128], ["Si", 0.1667, 1.0, 0.1128], ["Si", 0.3333, 0.3333, 0.1128], ["Si", 0.5, 0.6667, 0.1128], ["Si", 0.5, 0.1667, 0.1128], ["Si", 0.6667, 0.5, 0.1128], ["Si", 0.8333, 0.8333, 0.1128], ["Si", 0.6667, 1.0, 0.1128], ["Si", 0.8333, 0.3333, 0.1128], ["Si", 0.0, 0.6667, 0.1128], ["Si", 0.0, 0.1667, 0.1128], ["C", 0.1667, 0.6667, 0.1269], ["C", 0.3333, 0.0, 0.1269], ["C", 0.1667, 0.1667, 0.1269], ["C", 0.3333, 0.5, 0.1269], ["C", 0.5, 0.8333, 0.1269], ["C", 0.5, 0.3333, 0.1269], ["C", 0.6667, 0.6667, 0.1269], ["C", 0.8333, 0.0, 0.1269], ["C", 0.6667, 0.1667, 0.1269], ["C", 0.8333, 0.5, 0.1269], ["C", 0.0, 0.8333, 0.1269], ["C", 0.0, 0.3333, 0.1269], ["Si", 0.1667, 0.6667, 0.1692], ["Si", 0.3333, 0.0, 0.1692], ["Si", 0.1667, 0.1667, 0.1692], ["Si", 0.3333, 0.5, 0.1692], ["Si", 0.5, 0.8333, 0.1692], ["Si", 0.5, 0.3333, 0.1692], ["Si", 0.6667, 0.6667, 0.1692], ["Si", 0.8333, 0.0, 0.1692], ["Si", 0.6667, 0.1667, 0.1692], ["Si", 0.8333, 0.5, 0.1692], ["Si", 0.0, 0.8333, 0.1692], ["Si", 0.0, 0.3333, 0.1692], ["C", 1.0, 0.5, 0.1831], ["C", 0.1667, 0.8333, 0.1831], ["C", 0.0, 0.0, 0.1831], ["C", 0.1667, 0.3333, 0.1831], ["C", 0.3333, 0.6667, 0.1831], ["C", 0.3333, 0.1667, 0.1831], ["C", 0.5, 0.5, 0.1831], ["C", 0.6667, 0.8333, 0.1831], ["C", 0.5, 1.0, 0.1831], ["C", 0.6667, 0.3333, 0.1831], ["C", 0.8333, 0.6667, 0.1831], ["C", 0.8333, 0.1667, 0.1831], ["Si", 1.0, 0.5, 0.2256], ["Si", 0.1667, 0.8333, 0.2256], ["Si", 0.0, 0.0, 0.2256], ["Si", 0.1667, 0.3333, 0.2256], ["Si", 0.3333, 0.6667, 0.2256], ["Si", 0.3333, 0.1667, 0.2256], ["Si", 0.5, 0.5, 0.2256], ["Si", 0.6667, 0.8333, 0.2256], ["Si", 0.5, 1.0, 0.2256], ["Si", 0.6667, 0.3333, 0.2256], ["Si", 0.8333, 0.6667, 0.2256], ["Si", 0.8333, 0.1667, 0.2256], ["C", 0.1667, 0.6667, 0.2397], ["C", 0.3333, 0.0, 0.2397], ["C", 0.1667, 0.1667, 0.2397], ["C", 0.3333, 0.5, 0.2397], ["C", 0.5, 0.8333, 0.2397], ["C", 0.5, 0.3333, 0.2397], ["C", 0.6667, 0.6667, 0.2397], ["C", 0.8333, 0.0, 0.2397], ["C", 0.6667, 0.1667, 0.2397], ["C", 0.8333, 0.5, 0.2397], ["C", 0.0, 0.8333, 0.2397], ["C", 0.0, 0.3333, 0.2397], ["H", 0.1667, 0.6667, 0.2636], ["H", 0.3333, 0.0, 0.2636], ["H", 0.1667, 0.1667, 0.2636], ["H", 0.3333, 0.5, 0.2636], ["H", 0.5, 0.8333, 0.2636], ["H", 0.5, 0.3333, 0.2636], ["H", 0.6667, 0.6667, 0.2636], ["H", 0.8333, 0.0, 0.2636], ["H", 0.6667, 0.1667, 0.2636], ["H", 0.8333, 0.5, 0.2636], ["H", 0.0, 0.8333, 0.2636], ["H", 0.0, 0.3333, 0.2636], ["Ti", 0.0413, 0.7848, 0.8129], ["Ti", 0.5236, 0.2986, 0.8781], ["O", 0.6614, 0.3524, 0.6522], ["O", 0.426, 0.8465, 0.8497], ["O", 0.6585, 0.8349, 0.9636], ["O", 0.5838, 0.166, 0.8544], ["O", 0.4953, 0.6591, 0.916], ["O", 0.3373, 0.6603, 0.6512], ["Ti", 0.5269, 0.6316, 0.7967], ["O", 0.0278, 0.6819, 0.7729], ["O", 0.5519, 0.2027, 0.773], ["Ca", 0.0468, 0.4882, 0.7971], ["O", 0.7682, 0.1321, 0.7655], ["Ti", 0.7913, 0.2484, 0.8644], ["O", 0.954, 0.4217, 0.8684], ["O", 0.7875, 0.3818, 0.8065], ["Ca", 0.9847, 0.32, 0.9275], ["O", 0.9556, 0.7036, 0.7161], ["O", 0.2576, 0.9054, 0.8783], ["O", 0.3375, 0.5603, 0.7897], ["O", 0.4785, 0.4958, 0.9644], ["O", 0.5964, 0.7907, 0.7079], ["Ti", 0.1816, 0.0193, 0.8689], ["Ti", 0.1379, 0.6511, 0.9406], ["O", 0.4945, 0.1555, 0.9091], ["O", 0.245, 0.9542, 0.8035], ["O", 0.5139, 0.9983, 0.9634], ["Ca", 0.8016, 0.7117, 0.7488], ["O", 0.1714, 0.8583, 0.6521], ["O", 0.8626, 0.104, 0.7087], ["Ca", 0.1973, 0.6445, 0.8676], ["O", 0.824, 0.6585, 0.9642], ["O", 0.0411, 0.9308, 0.8401], ["O", 0.3156, 0.1703, 0.9628], ["O", 0.9707, 0.9536, 0.7619], ["O", 0.4862, 0.4947, 0.6479], ["O", 0.0382, 0.3514, 0.76], ["O", 0.6398, 0.4632, 0.8514], ["Ti", 0.6274, 0.1452, 0.9345], ["Ti", 0.1261, 0.747, 0.7368], ["Ca", 0.864, 0.5143, 0.6833], ["O", 0.8446, 0.6714, 0.6513], ["O", 0.2022, 0.5561, 0.9161], ["Ti", 0.0134, 0.1862, 0.6775], ["O", 0.649, 0.8059, 0.6506], ["Ca", 0.6414, 0.4943, 0.936], ["O", 0.7699, 0.1686, 0.9021], ["O", 0.3596, 0.1977, 0.6512], ["O", 0.1684, 0.2861, 0.9101], ["O", 0.3291, 0.5233, 0.8667], ["Ca", 0.9967, 0.8633, 0.6784], ["Ti", 0.7406, 0.5201, 0.8156], ["O", 0.8515, 0.1727, 0.6514], ["Ti", 0.5161, 0.3655, 0.6722], ["Ti", 0.8629, 0.5651, 0.8818], ["O", 0.5233, 0.9272, 0.9103], ["Ca", 0.9601, 0.8207, 0.9311], ["O", 0.4645, 0.4043, 0.8996], ["O", 0.3406, 0.1885, 0.8562], ["O", 0.3473, 0.5279, 0.6986], ["O", 0.7903, 0.6712, 0.8974], ["Ti", 0.46, 0.9807, 0.8752], ["O", 0.6403, 0.7648, 0.7695], ["O", 0.7819, 0.3421, 0.7243], ["Ca", 0.3817, 0.2184, 0.8011], ["O", 0.6198, 0.7443, 0.8282], ["Ti", 0.134, 0.0634, 0.7415], ["O", 0.2083, 0.9434, 0.7282], ["Ti", 0.193, 0.5352, 0.6792], ["O", 0.8114, 0.1731, 0.9617], ["O", 0.6157, 0.5386, 0.6963], ["O", 0.1732, 0.6471, 0.7083], ["O", 0.3315, 0.6944, 0.9641], ["O", 0.1433, 0.3039, 0.9644], ["Ca", 0.3508, 0.0159, 0.6828], ["O", 0.5419, 0.9731, 0.7993], ["O", 0.0102, 0.5015, 0.9637], ["O", 0.1527, 0.8125, 0.9624], ["O", 0.1594, 0.3399, 0.6515], ["O", 0.8086, 0.1552, 0.8305], ["Ti", 0.585, 0.218, 0.7325], ["O", 0.6497, 0.3019, 0.962], ["Ti", 0.3379, 0.8503, 0.8019], ["Ti", 0.9019, 0.2614, 0.7323], ["O", 0.1672, 0.7021, 0.8212], ["O", 0.0002, 0.0343, 0.65], ["O", 0.9253, 0.6337, 0.8431], ["O", 0.0508, 0.3591, 0.7008], ["O", 0.8443, 0.7152, 0.8006], ["Ti", 0.505, 0.7956, 0.9398], ["O", 0.502, 0.005, 0.6505], ["O", 0.1098, 0.1202, 0.7038], ["O", 0.4704, 0.2553, 0.7076], ["O", 0.1202, 0.029, 0.9072], ["O", 0.026, 0.6564, 0.9092], ["Ti", 0.3225, 0.4721, 0.9033], ["O", 0.7237, 0.3879, 0.8971], ["O", 0.3099, 0.7929, 0.7636], ["O", 0.014, 0.0136, 0.963], ["O", 0.2531, 0.2212, 0.7627], ["Ca", 0.5478, 0.8889, 0.7483], ["Ti", 0.5341, 0.6499, 0.6817], ["Ca", 0.5948, 0.6482, 0.871], ["O", 0.5728, 0.4788, 0.794], ["Ca", 0.6645, 0.9935, 0.6788], ["O", 0.0294, 0.5122, 0.6518], ["Ti", 0.6867, 0.1622, 0.7974], ["Ca", 0.8169, 0.9322, 0.8035], ["O", 0.5412, 0.0493, 0.7165], ["Ti", 0.1695, 0.1629, 0.9404], ["Ca", 0.2648, 0.4281, 0.7448]]}, "structure_after_r2scan": {"lattice_angstrom": [[9.228, 5.328, 0.0], [-9.228, 5.328, 0.0], [0.0, 0.0, 44.652]], "sites_fractional": [["Si", 0.0073, 0.5037, 0.6142], ["Si", 0.1696, 0.8409, 0.6155], ["Si", 0.9998, 0.0064, 0.6138], ["Si", 0.1683, 0.3371, 0.6139], ["Si", 0.3349, 0.6703, 0.6132], ["Si", 0.3387, 0.1722, 0.6139], ["Si", 0.5002, 0.502, 0.6114], ["Si", 0.6629, 0.8273, 0.614], ["Si", 0.5019, 0.0019, 0.6141], ["Si", 0.6696, 0.3381, 0.6136], ["Si", 0.8382, 0.6709, 0.6153], ["Si", 0.838, 0.1703, 0.6142], ["C", 0.1692, 0.6726, 0.6002], ["C", 0.3363, 0.0045, 0.6001], ["C", 0.1701, 0.1709, 0.6005], ["C", 0.3335, 0.5024, 0.5992], ["C", 0.5012, 0.8349, 0.5996], ["C", 0.5032, 0.3364, 0.599], ["C", 0.6695, 0.6665, 0.5995], ["C", 0.8304, 0.9995, 0.6003], ["C", 0.6703, 0.1708, 0.6008], ["C", 0.8382, 0.5031, 0.6009], ["C", 0.002, 0.8391, 0.6005], ["C", 0.0026, 0.3357, 0.5995], ["Si", 0.167, 0.6681, 0.5578], ["Si", 0.3334, 0.0005, 0.5578], ["Si", 0.1673, 0.1672, 0.5577], ["Si", 0.3327, 0.5001, 0.5571], ["Si", 0.5, 0.8335, 0.5575], ["Si", 0.5006, 0.3334, 0.557], ["Si", 0.6677, 0.6669, 0.5573], ["Si", 0.8322, 0.9994, 0.5577], ["Si", 0.6675, 0.1676, 0.5578], ["Si", 0.8343, 0.5005, 0.5579], ["Si", 0.0002, 0.8343, 0.558], ["Si", 0.0003, 0.3336, 0.5574], ["C", 0.1667, 0.5, 0.5434], ["C", 0.3333, 0.8333, 0.5434], ["C", 0.1667, 1.0, 0.5434], ["C", 0.3333, 0.3333, 0.5434], ["C", 0.5, 0.6667, 0.5434], ["C", 0.5, 0.1667, 0.5434], ["C", 0.6667, 0.5, 0.5434], ["C", 0.8333, 0.8333, 0.5434], ["C", 0.6667, 1.0, 0.5434], ["C", 0.8333, 0.3333, 0.5434], ["C", 0.0, 0.6667, 0.5434], ["C", 0.0, 0.1667, 0.5434], ["Si", 0.1667, 0.5, 0.5009], ["Si", 0.3333, 0.8333, 0.5009], ["Si", 0.1667, 1.0, 0.5009], ["Si", 0.3333, 0.3333, 0.5009], ["Si", 0.5, 0.6667, 0.5009], ["Si", 0.5, 0.1667, 0.5009], ["Si", 0.6667, 0.5, 0.5009], ["Si", 0.8333, 0.8333, 0.5009], ["Si", 0.6667, 1.0, 0.5009], ["Si", 0.8333, 0.3333, 0.5009], ["Si", 0.0, 0.6667, 0.5009], ["Si", 0.0, 0.1667, 0.5009], ["C", 0.1667, 0.6667, 0.4868], ["C", 0.3333, 0.0, 0.4868], ["C", 0.1667, 0.1667, 0.4868], ["C", 0.3333, 0.5, 0.4868], ["C", 0.5, 0.8333, 0.4868], ["C", 0.5, 0.3333, 0.4868], ["C", 0.6667, 0.6667, 0.4868], ["C", 0.8333, 0.0, 0.4868], ["C", 0.6667, 0.1667, 0.4868], ["C", 0.8333, 0.5, 0.4868], ["C", 0.0, 0.8333, 0.4868], ["C", 0.0, 0.3333, 0.4868], ["Si", 0.1667, 0.6667, 0.4445], ["Si", 0.3333, 0.0, 0.4445], ["Si", 0.1667, 0.1667, 0.4445], ["Si", 0.3333, 0.5, 0.4445], ["Si", 0.5, 0.8333, 0.4445], ["Si", 0.5, 0.3333, 0.4445], ["Si", 0.6667, 0.6667, 0.4445], ["Si", 0.8333, 0.0, 0.4445], ["Si", 0.6667, 0.1667, 0.4445], ["Si", 0.8333, 0.5, 0.4445], ["Si", 0.0, 0.8333, 0.4445], ["Si", 0.0, 0.3333, 0.4445], ["C", 1.0, 0.5, 0.4306], ["C", 0.1667, 0.8333, 0.4306], ["C", 0.0, 0.0, 0.4306], ["C", 0.1667, 0.3333, 0.4306], ["C", 0.3333, 0.6667, 0.4306], ["C", 0.3333, 0.1667, 0.4306], ["C", 0.5, 0.5, 0.4306], ["C", 0.6667, 0.8333, 0.4306], ["C", 0.5, 1.0, 0.4306], ["C", 0.6667, 0.3333, 0.4306], ["C", 0.8333, 0.6667, 0.4306], ["C", 0.8333, 0.1667, 0.4306], ["Si", 1.0, 0.5, 0.3882], ["Si", 0.1667, 0.8333, 0.3882], ["Si", 0.0, 0.0, 0.3882], ["Si", 0.1667, 0.3333, 0.3882], ["Si", 0.3333, 0.6667, 0.3882], ["Si", 0.3333, 0.1667, 0.3882], ["Si", 0.5, 0.5, 0.3882], ["Si", 0.6667, 0.8333, 0.3882], ["Si", 0.5, 1.0, 0.3882], ["Si", 0.6667, 0.3333, 0.3882], ["Si", 0.8333, 0.6667, 0.3882], ["Si", 0.8333, 0.1667, 0.3882], ["C", 0.1667, 0.6667, 0.374], ["C", 0.3333, 0.0, 0.374], ["C", 0.1667, 0.1667, 0.374], ["C", 0.3333, 0.5, 0.374], ["C", 0.5, 0.8333, 0.374], ["C", 0.5, 0.3333, 0.374], ["C", 0.6667, 0.6667, 0.374], ["C", 0.8333, 0.0, 0.374], ["C", 0.6667, 0.1667, 0.374], ["C", 0.8333, 0.5, 0.374], ["C", 0.0, 0.8333, 0.374], ["C", 0.0, 0.3333, 0.374], ["H", 0.1667, 0.6667, 0.3501], ["H", 0.3333, 0.0, 0.3501], ["H", 0.1667, 0.1667, 0.3501], ["H", 0.3333, 0.5, 0.3501], ["H", 0.5, 0.8333, 0.3501], ["H", 0.5, 0.3333, 0.3501], ["H", 0.6667, 0.6667, 0.3501], ["H", 0.8333, 0.0, 0.3501], ["H", 0.6667, 0.1667, 0.3501], ["H", 0.8333, 0.5, 0.3501], ["H", 0.0, 0.8333, 0.3501], ["H", 0.0, 0.3333, 0.3501], ["Si", 0.9971, 0.4953, 0.0008], ["Si", 0.1621, 0.828, 0.9993], ["Si", 0.0002, 0.9994, 1.0], ["Si", 0.1624, 0.3261, 0.0003], ["Si", 0.3303, 0.666, 0.0012], ["Si", 0.3318, 0.1653, 1.0], ["Si", 0.4947, 0.4964, 0.9986], ["Si", 0.6668, 0.8295, 0.001], ["Si", 0.4993, 0.997, 0.0007], ["Si", 0.6623, 0.3244, 0.999], ["Si", 0.8272, 0.6597, 0.9994], ["Si", 0.8268, 0.1632, 0.9981], ["C", 0.163, 0.6636, 0.0144], ["C", 0.3304, 0.9961, 0.0128], ["C", 0.1658, 0.1632, 0.0149], ["C", 0.3283, 0.4972, 0.0133], ["C", 0.499, 0.8304, 0.0145], ["C", 0.4988, 0.3306, 0.0133], ["C", 0.6633, 0.6625, 0.0142], ["C", 0.833, 0.9995, 0.013], ["C", 0.6639, 0.1624, 0.0145], ["C", 0.8297, 0.4938, 0.0133], ["C", 0.9967, 0.83, 0.0131], ["C", 0.9958, 0.3284, 0.0133], ["Si", 0.1658, 0.666, 0.0566], ["Si", 0.3326, 0.9994, 0.056], ["Si", 0.1666, 0.166, 0.0566], ["Si", 0.3325, 0.4995, 0.056], ["Si", 0.5, 0.8327, 0.0567], ["Si", 0.5, 0.3329, 0.0559], ["Si", 0.6659, 0.6656, 0.0562], ["Si", 0.8335, 0.0003, 0.056], ["Si", 0.6664, 0.1662, 0.0564], ["Si", 0.8322, 0.4984, 0.056], ["Si", 0.9994, 0.8329, 0.0559], ["Si", 0.9988, 0.3321, 0.0561], ["C", 0.1667, 0.5, 0.0704], ["C", 0.3333, 0.8333, 0.0704], ["C", 0.1667, 1.0, 0.0704], ["C", 0.3333, 0.3333, 0.0704], ["C", 0.5, 0.6667, 0.0704], ["C", 0.5, 0.1667, 0.0704], ["C", 0.6667, 0.5, 0.0704], ["C", 0.8333, 0.8333, 0.0704], ["C", 0.6667, 1.0, 0.0704], ["C", 0.8333, 0.3333, 0.0704], ["C", 0.0, 0.6667, 0.0704], ["C", 0.0, 0.1667, 0.0704], ["Si", 0.1667, 0.5, 0.1128], ["Si", 0.3333, 0.8333, 0.1128], ["Si", 0.1667, 1.0, 0.1128], ["Si", 0.3333, 0.3333, 0.1128], ["Si", 0.5, 0.6667, 0.1128], ["Si", 0.5, 0.1667, 0.1128], ["Si", 0.6667, 0.5, 0.1128], ["Si", 0.8333, 0.8333, 0.1128], ["Si", 0.6667, 1.0, 0.1128], ["Si", 0.8333, 0.3333, 0.1128], ["Si", 0.0, 0.6667, 0.1128], ["Si", 0.0, 0.1667, 0.1128], ["C", 0.1667, 0.6667, 0.1269], ["C", 0.3333, 0.0, 0.1269], ["C", 0.1667, 0.1667, 0.1269], ["C", 0.3333, 0.5, 0.1269], ["C", 0.5, 0.8333, 0.1269], ["C", 0.5, 0.3333, 0.1269], ["C", 0.6667, 0.6667, 0.1269], ["C", 0.8333, 0.0, 0.1269], ["C", 0.6667, 0.1667, 0.1269], ["C", 0.8333, 0.5, 0.1269], ["C", 0.0, 0.8333, 0.1269], ["C", 0.0, 0.3333, 0.1269], ["Si", 0.1667, 0.6667, 0.1692], ["Si", 0.3333, 0.0, 0.1692], ["Si", 0.1667, 0.1667, 0.1692], ["Si", 0.3333, 0.5, 0.1692], ["Si", 0.5, 0.8333, 0.1692], ["Si", 0.5, 0.3333, 0.1692], ["Si", 0.6667, 0.6667, 0.1692], ["Si", 0.8333, 0.0, 0.1692], ["Si", 0.6667, 0.1667, 0.1692], ["Si", 0.8333, 0.5, 0.1692], ["Si", 0.0, 0.8333, 0.1692], ["Si", 0.0, 0.3333, 0.1692], ["C", 1.0, 0.5, 0.1831], ["C", 0.1667, 0.8333, 0.1831], ["C", 0.0, 0.0, 0.1831], ["C", 0.1667, 0.3333, 0.1831], ["C", 0.3333, 0.6667, 0.1831], ["C", 0.3333, 0.1667, 0.1831], ["C", 0.5, 0.5, 0.1831], ["C", 0.6667, 0.8333, 0.1831], ["C", 0.5, 1.0, 0.1831], ["C", 0.6667, 0.3333, 0.1831], ["C", 0.8333, 0.6667, 0.1831], ["C", 0.8333, 0.1667, 0.1831], ["Si", 1.0, 0.5, 0.2256], ["Si", 0.1667, 0.8333, 0.2256], ["Si", 0.0, 0.0, 0.2256], ["Si", 0.1667, 0.3333, 0.2256], ["Si", 0.3333, 0.6667, 0.2256], ["Si", 0.3333, 0.1667, 0.2256], ["Si", 0.5, 0.5, 0.2256], ["Si", 0.6667, 0.8333, 0.2256], ["Si", 0.5, 1.0, 0.2256], ["Si", 0.6667, 0.3333, 0.2256], ["Si", 0.8333, 0.6667, 0.2256], ["Si", 0.8333, 0.1667, 0.2256], ["C", 0.1667, 0.6667, 0.2397], ["C", 0.3333, 0.0, 0.2397], ["C", 0.1667, 0.1667, 0.2397], ["C", 0.3333, 0.5, 0.2397], ["C", 0.5, 0.8333, 0.2397], ["C", 0.5, 0.3333, 0.2397], ["C", 0.6667, 0.6667, 0.2397], ["C", 0.8333, 0.0, 0.2397], ["C", 0.6667, 0.1667, 0.2397], ["C", 0.8333, 0.5, 0.2397], ["C", 0.0, 0.8333, 0.2397], ["C", 0.0, 0.3333, 0.2397], ["H", 0.1667, 0.6667, 0.2636], ["H", 0.3333, 0.0, 0.2636], ["H", 0.1667, 0.1667, 0.2636], ["H", 0.3333, 0.5, 0.2636], ["H", 0.5, 0.8333, 0.2636], ["H", 0.5, 0.3333, 0.2636], ["H", 0.6667, 0.6667, 0.2636], ["H", 0.8333, 0.0, 0.2636], ["H", 0.6667, 0.1667, 0.2636], ["H", 0.8333, 0.5, 0.2636], ["H", 0.0, 0.8333, 0.2636], ["H", 0.0, 0.3333, 0.2636], ["Ti", 0.062, 0.7754, 0.8095], ["Ti", 0.5213, 0.3033, 0.8703], ["O", 0.6631, 0.3511, 0.6517], ["O", 0.4992, 0.8391, 0.86], ["O", 0.6654, 0.8318, 0.9639], ["O", 0.5859, 0.1576, 0.8506], ["O", 0.4864, 0.6629, 0.9165], ["O", 0.3319, 0.6587, 0.65], ["Ti", 0.5505, 0.6629, 0.796], ["O", 0.0869, 0.6665, 0.7724], ["O", 0.5403, 0.1988, 0.7726], ["Ca", 0.0107, 0.4508, 0.8044], ["O", 0.7528, 0.1454, 0.7641], ["Ti", 0.8039, 0.2745, 0.8634], ["O", 0.9755, 0.4437, 0.8628], ["O", 0.7704, 0.3928, 0.8015], ["Ca", 0.9953, 0.3126, 0.9291], ["O", 0.9453, 0.6943, 0.7184], ["O", 0.2964, 0.9065, 0.8755], ["O", 0.3639, 0.6319, 0.7898], ["O", 0.4856, 0.4924, 0.9631], ["O", 0.6297, 0.7893, 0.7096], ["Ti", 0.1913, 0.9997, 0.8699], ["Ti", 0.1419, 0.647, 0.9401], ["O", 0.5252, 0.1692, 0.9078], ["O", 0.2338, 0.9297, 0.795], ["O", 0.5092, 0.9922, 0.9638], ["Ca", 0.7645, 0.7046, 0.7419], ["O", 0.1735, 0.8586, 0.6516], ["O", 0.864, 0.1079, 0.7089], ["Ca", 0.231, 0.6566, 0.8681], ["O", 0.8198, 0.6485, 0.9635], ["O", 0.0592, 0.9193, 0.8392], ["O", 0.3213, 0.1656, 0.9627], ["O", 0.9718, 0.9612, 0.7571], ["O", 0.4903, 0.4936, 0.6484], ["O", 0.0399, 0.3493, 0.7622], ["O", 0.5725, 0.4153, 0.8373], ["Ti", 0.6331, 0.1411, 0.9351], ["Ti", 0.1242, 0.7387, 0.7337], ["Ca", 0.8681, 0.5163, 0.6829], ["O", 0.8482, 0.6748, 0.6514], ["O", 0.1988, 0.5433, 0.9159], ["Ti", 0.0139, 0.1859, 0.6775], ["O", 0.6443, 0.8016, 0.6505], ["Ca", 0.6422, 0.4799, 0.9345], ["O", 0.791, 0.1924, 0.8997], ["O", 0.3629, 0.1955, 0.651], ["O", 0.1788, 0.2781, 0.9096], ["O", 0.3355, 0.5172, 0.8664], ["Ca", 0.0052, 0.8648, 0.6796], ["Ti", 0.7322, 0.5345, 0.8097], ["O", 0.8541, 0.1729, 0.6511], ["Ti", 0.5169, 0.3587, 0.672], ["Ti", 0.8859, 0.583, 0.8786], ["O", 0.5615, 0.9477, 0.9138], ["Ca", 0.9598, 0.8136, 0.9319], ["O", 0.4806, 0.4135, 0.896], ["O", 0.3295, 0.1712, 0.8554], ["O", 0.3569, 0.5407, 0.6989], ["O", 0.7946, 0.6693, 0.8958], ["Ti", 0.4978, 0.9857, 0.8758], ["O", 0.6735, 0.8102, 0.7736], ["O", 0.7903, 0.3472, 0.7227], ["Ca", 0.3635, 0.1875, 0.8014], ["O", 0.6757, 0.7133, 0.827], ["Ti", 0.1402, 0.0657, 0.7398], ["O", 0.197, 0.9358, 0.7233], ["Ti", 0.1927, 0.5305, 0.6769], ["O", 0.8125, 0.1673, 0.9614], ["O", 0.6212, 0.5353, 0.6967], ["O", 0.1555, 0.6386, 0.7037], ["O", 0.3301, 0.6915, 0.9637], ["O", 0.1493, 0.2992, 0.964], ["Ca", 0.3575, 0.0136, 0.6824], ["O", 0.5152, 0.9562, 0.7973], ["O", 0.0096, 0.4977, 0.9628], ["O", 0.1513, 0.8066, 0.9622], ["O", 0.1611, 0.3416, 0.6513], ["O", 0.8206, 0.1914, 0.8262], ["Ti", 0.5957, 0.2194, 0.7327], ["O", 0.6553, 0.3017, 0.9619], ["Ti", 0.3216, 0.801, 0.7887], ["Ti", 0.9094, 0.2681, 0.7328], ["O", 0.1699, 0.6927, 0.8231], ["O", 0.9984, 0.03, 0.6505], ["O", 0.8956, 0.627, 0.8394], ["O", 0.062, 0.359, 0.7022], ["O", 0.8807, 0.713, 0.79], ["Ti", 0.5117, 0.8017, 0.942], ["O", 0.5059, 0.002, 0.65], ["O", 0.1169, 0.1267, 0.7026], ["O", 0.4787, 0.2539, 0.7075], ["O", 0.1313, 0.0161, 0.9075], ["O", 0.0452, 0.6698, 0.9071], ["Ti", 0.3305, 0.467, 0.9032], ["O", 0.7308, 0.3983, 0.8825], ["O", 0.3368, 0.8106, 0.7495], ["O", 0.0151, 0.0096, 0.9625], ["O", 0.2536, 0.2233, 0.7627], ["Ca", 0.5814, 0.9117, 0.746], ["Ti", 0.5438, 0.6474, 0.6823], ["Ca", 0.5983, 0.679, 0.8724], ["O", 0.5896, 0.5258, 0.7803], ["Ca", 0.6702, 0.9927, 0.6778], ["O", 0.027, 0.5056, 0.6509], ["Ti", 0.6656, 0.1532, 0.7978], ["Ca", 0.8692, 0.9236, 0.8038], ["O", 0.5532, 0.0562, 0.7143], ["Ti", 0.1753, 0.1555, 0.9405], ["Ca", 0.2649, 0.4337, 0.745]]}, "definitions": "The barrier for holes is the channel's valence edge less the insulator's, and that for electrons is the insulator's conduction edge less the channel's. By our own rule, the glass's valence edge passes over one filled level for every 20 anions, which in oxides usually puts it 0.2 to 0.7 eV under the highest, and with nitrogen can put it further. Its conduction edge passes over up to as many empty levels that are spread over fewer than ten atoms.", "run_times": ["r²SCAN and HSE06 on the channel's crystal (8 atoms): 8 s on 16 vCPUs (Intel Xeon).", "melt, quench and vibrations of the glass with PET-MAD, 6 runs (104 atoms): 1,650 to 1,858 s each on 4 vCPUs (AMD EPYC).", "r²SCAN relaxation of the glass in the DFT code, 6 runs (104 atoms): 216 to 1,390 s each on 16 vCPUs (AMD EPYC, Intel Xeon).", "levels of the glass in the DFT code, once with HSE06 and twice with dielectric-dependent PBE0, 6 runs (104 atoms): 281 to 527 s each on 16 vCPUs (AMD EPYC, Intel Xeon).", "melt and quench of the insulator on the channel with PET-MAD, 10 runs (279 atoms): 1,044 to 2,653 s each on 16 vCPUs (AMD EPYC, Intel Xeon).", "r²SCAN relaxation of the stack in the DFT code, 10 runs (375 atoms): 287 to 959 s each on 16 vCPUs (Intel Xeon)."]}